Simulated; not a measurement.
{"material": "amorphous SiO₂/largely crystalline HfO₂ with an oxide layer of 75% B and 25% Pm", "family": "dipole layers between amorphous silica and largely crystalline hafnia", "design": {"dopant": "B", "codopant": "Pm", "share": 25}, "added_cations_1e14_per_cm2": {"B": 5.44, "Pm": 1.81}, "method": "Learned potentials made this structure. NEP89 quenched the two films, and PET-MAD relaxed them, and then, with every mass set to 25 u, melted the middle of the stack at 5000 K, held it at 3200 K for 4.5 ps, cooled it to 1400 K in 9 ps and then to 100 K, and relaxed it. r²SCAN in our DFT code at 500 eV (PAW, Γ point, dipole correction) then relaxed it for up to 12 steps, towards 0.12 eV/Å. Atoms tagged 0 stayed where the potentials put them, and those tagged 2 moved as one body. The undoped stacks' and crystalline oxides' values were calculated beforehand in our DFT code, with the same PAW files. A threshold shift is the vacuum step of a blank, which is the same stack with a layer of HfO₂, less this stack's. The learned potential is poor for open 4f shells, so it melted La in place of Pm, and only the DFT relaxation tells the two apart. There Pm is trivalent, with its 4f electrons held in the core, so their levels are left out of the gap.", "check_against_measurements": "This method missed its check: for six elements, differences between mean shifts were 0.32 V off, where 0.25 was allowed and predicting no change gives 0.44. That supports a large change's direction, and not its size. The other quantities are unchecked. No measured shift was compared for B. No measured shift was compared for Pm.", "limits": "There is no silicon channel, gate metal or fixed charge, and the layer was put at the interface by hand. The potentials have no explicit long-range electrostatics. PET-MAD's energies favour large dipoles more than r²SCAN's do, so it probably exaggerates differences between layers. The slab's free faces can set its gap. The melt's height is fixed by an assumed volume for each oxide, which the added thickness mostly repeats.", "note": "This is one small glass. Its step scatters from glass to glass by 0.6 to 1.2 V, depending on the layer, so only the mean of many is a prediction. A state's shares are as our DFT code divides it among the atoms, and another division would give other shares.", "caution": "Some of these results are doubtful; see the notes after them.", "zero_of_the_shifts": "The blank only adds HfO₂ to HfO₂, which should shift nothing, yet its vacuum step lies 0.26 ± 0.05 V from that of the stack with no layer, for an unknown cause. So the zero of these shifts is unsure by about that much, and those from the blank were mostly more negative than the measured ones.", "threshold_shift_of_all_cells_V": {"mean": -0.311, "standard_error": 0.077, "cells": 128, "mean_from_the_stack_with_no_layer": -0.047}, "r2SCAN": {"vacuum_step_hafnia_less_silica_eV": -0.256, "slab_gap_eV": 4.343, "highest_filled_state_shares": {"Si": 0.0, "O": 0.95, "Hf": 0.01, "B": 0.02, "Pm": 0.01}, "lowest_empty_state_shares": {"Si": 0.3, "O": 0.67, "Hf": 0.02, "B": 0.01, "Pm": 0.01}, "threshold_shift_V": -0.985, "largest_force_left_eV_per_angstrom": 0.102, "dopants": {"B": {"effective_coordination_number": 3.07, "oxygen_bond_angstrom": 1.386, "share_of_its_oxygens_on_Si": 0.39, "share_of_its_oxygens_on_Hf": 0.5}, "Pm": {"effective_coordination_number": 4.16, "oxygen_bond_angstrom": 2.293, "share_of_its_oxygens_on_Si": 0.5, "share_of_its_oxygens_on_Hf": 0.62}}, "Si_O_Si_bridges": 41, "oxygens_on_one_Si": 14, "O_O_bonds": 0}, "structure_from_the_learned_potentials": {"cell_angstrom": [10.5, 10.5, 29.0], "elements": "Si Si O O O O Si Si O Si Si Si O O Si O O O O O Si Si Si O Si Si O O Si Si O Si O O O O O Si Si O O O O O O O O O O O Si O Si O O O Si O O O Si O O O O O O O O Si Si O O O O O Hf Hf Hf O O O Hf O O O O O Hf O Hf O Hf O O O O Hf O O Hf O Hf Hf Hf O O Hf Hf O Hf O O O O O Hf O O O O O Hf Hf Hf O Hf O Hf O O O O O O Hf O O O O O Hf O Hf B O O B Pm O O O O O O B B Pm O O O B B O", "tags": "11101110100010000010101010011111000100001110011001001010010111100110010111211111121212222121212112221222111211222212111221212112221111222222112111111111111111111111", "positions_angstrom": [[2.776, 8.914, 14.659], [8.06, 1.159, 9.319], [1.782, 5.634, 9.616], [2.651, 1.291, 7.336], [4.029, 8.302, 13.682], [9.372, 1.184, 10.334], [4.634, 7.6, 12.312], [8.625, 1.405, 6.226], [8.914, 7.377, 12.221], [2.862, 2.906, 7.266], [1.826, 6.92, 8.619], [10.411, 3.842, 6.177], [9.66, 3.259, 12.02], [6.499, 3.457, 7.5], [7.624, 4.631, 7.544], [4.256, 3.054, 6.345], [7.015, 5.874, 6.72], [8.949, 10.359, 5.804], [4.182, 6.019, 12.243], [7.37, 8.236, 5.678], [10.424, 2.185, 11.1], [3.783, 0.12, 7.373], [2.112, 4.075, 9.877], [3.461, 9.398, 6.342], [7.598, 8.233, 11.891], [7.291, 8.768, 8.884], [8.755, 1.414, 7.87], [9.366, 7.177, 14.702], [8.601, 5.364, 16.844], [7.0, 3.981, 10.16], [9.301, 6.781, 17.404], [4.463, 4.523, 11.589], [2.096, 7.242, 5.473], [6.136, 8.044, 7.994], [7.091, 1.838, 5.74], [4.93, 3.557, 12.802], [9.135, 4.276, 7.089], [0.604, 6.722, 5.96], [6.324, 7.329, 6.531], [3.176, 3.6, 8.725], [3.457, 1.665, 12.889], [2.094, 10.117, 13.775], [7.124, 2.396, 9.817], [7.843, 4.937, 9.108], [9.776, 2.42, 5.595], [7.432, 8.058, 10.295], [1.84, 8.261, 9.566], [1.421, 3.504, 6.76], [3.222, 7.095, 7.796], [7.527, 4.241, 11.642], [3.409, 7.758, 6.318], [8.639, 8.682, 7.925], [9.63, 6.383, 13.314], [4.869, 7.239, 5.809], [4.18, 8.299, 10.929], [10.0, 7.893, 5.695], [8.78, 8.806, 6.277], [2.61, 10.297, 11.159], [7.026, 10.352, 9.132], [0.652, 5.981, 13.029], [2.271, 0.623, 12.504], [5.441, 4.479, 10.313], [3.93, 9.283, 19.004], [5.224, 0.85, 7.149], [3.758, 9.966, 8.834], [0.892, 1.388, 12.141], [2.951, 4.029, 11.27], [0.204, 5.249, 5.34], [0.657, 6.54, 7.578], [3.088, 9.196, 10.09], [5.748, 2.313, 6.628], [0.853, 3.053, 10.039], [3.179, 9.363, 16.159], [8.87, 2.397, 19.742], [7.95, 2.444, 23.655], [7.076, 9.423, 14.619], [0.199, 7.65, 16.052], [5.01, 4.366, 19.497], [5.331, 7.713, 19.38], [1.268, 7.647, 17.964], [0.446, 4.19, 18.081], [2.701, 5.949, 23.648], [10.037, 7.667, 19.515], [10.392, 2.447, 23.598], [3.91, 6.153, 18.855], [7.952, 5.943, 23.65], [2.694, 9.448, 23.652], [10.346, 7.7, 21.641], [9.097, 7.696, 23.227], [7.242, 5.505, 15.959], [6.51, 9.444, 22.127], [6.092, 2.534, 19.91], [9.098, 0.693, 23.23], [1.005, 5.935, 19.988], [7.623, 4.191, 21.838], [7.168, 2.568, 15.767], [0.945, 2.916, 16.041], [3.844, 0.695, 23.228], [5.096, 0.694, 21.643], [7.625, 0.692, 21.842], [10.475, 1.133, 16.187], [5.097, 7.693, 21.641], [3.844, 7.697, 23.225], [3.847, 4.196, 23.229], [10.11, 0.648, 19.454], [6.257, 9.423, 20.073], [1.23, 2.374, 19.975], [1.261, 5.949, 22.122], [5.678, 4.078, 15.732], [2.985, 3.776, 19.086], [6.51, 5.943, 22.126], [7.624, 7.695, 21.839], [5.096, 4.194, 21.644], [10.348, 0.695, 21.642], [1.132, 9.446, 19.934], [10.393, 5.948, 23.595], [2.059, 5.57, 18.366], [6.198, 0.827, 17.929], [4.579, 5.654, 15.245], [2.374, 7.699, 21.833], [2.376, 0.698, 21.836], [1.038, 0.639, 17.959], [6.51, 2.441, 22.128], [7.417, 2.346, 18.104], [1.258, 9.448, 22.122], [8.942, 6.097, 19.974], [5.104, 0.508, 19.479], [10.388, 9.448, 23.597], [1.261, 2.447, 22.124], [2.699, 2.448, 23.653], [9.092, 1.261, 17.584], [9.077, 1.448, 14.857], [6.176, 5.895, 20.011], [8.24, 4.34, 18.086], [5.135, 9.444, 23.595], [9.098, 4.192, 23.225], [5.141, 2.444, 23.601], [5.143, 5.948, 23.601], [7.946, 9.444, 23.66], [2.375, 4.197, 21.838], [3.31, 1.44, 19.148], [9.689, 4.303, 19.658], [10.347, 4.193, 21.639], [2.188, 9.518, 18.095], [8.678, 4.136, 12.349], [8.781, 4.994, 13.385], [9.141, 9.417, 19.347], [0.475, 4.144, 16.575], [2.409, 5.241, 14.233], [1.511, 5.352, 16.378], [5.612, 3.767, 17.659], [4.243, 2.828, 14.875], [9.75, 4.6, 15.996], [7.025, 1.145, 13.793], [6.169, 7.783, 17.69], [7.24, 10.271, 13.608], [7.754, 1.721, 14.82], [6.109, 7.641, 15.543], [0.241, 9.568, 16.072], [6.236, 7.554, 12.548], [1.854, 7.585, 14.833], [2.474, 2.481, 19.369], [4.214, 2.599, 13.552], [7.578, 9.803, 12.322]]}, "structure_after_r2SCAN": {"cell_angstrom": [10.5, 10.5, 29.0], "elements": "Si Si O O O O Si Si O Si Si Si O O Si O O O O O Si Si Si O Si Si O O Si Si O Si O O O O O Si Si O O O O O O O O O O O Si O Si O O O Si O O O Si O O O O O O O O Si Si O O O O O Hf Hf Hf O O O Hf O O O O O Hf O Hf O Hf O O O O Hf O O Hf O Hf Hf Hf O O Hf Hf O Hf O O O O O Hf O O O O O Hf Hf Hf O Hf O Hf O O O O O O Hf O O O O O Hf O Hf B O O B Pm O O O O O O B B Pm O O O B B O", "tags": "11101110100010000010101010011111000100001110011001001010010111100110010111211111121212222121212112221222111211222212111221212112221111222222112111111111111111111111", "positions_angstrom": [[2.873, 8.85, 14.592], [8.072, 1.147, 9.323], [1.787, 5.623, 9.603], [2.651, 1.291, 7.336], [4.15, 8.285, 13.624], [9.396, 1.145, 10.313], [4.705, 7.553, 12.258], [8.625, 1.405, 6.226], [9.008, 7.301, 12.126], [2.862, 2.906, 7.266], [1.826, 6.92, 8.619], [10.411, 3.842, 6.177], [9.654, 3.179, 12.021], [6.499, 3.457, 7.5], [7.624, 4.631, 7.544], [4.256, 3.054, 6.345], [7.015, 5.874, 6.72], [8.949, 10.359, 5.804], [4.195, 5.989, 12.218], [7.37, 8.236, 5.678], [10.442, 2.138, 11.097], [3.783, 0.12, 7.373], [2.109, 4.066, 9.881], [3.461, 9.398, 6.342], [7.676, 8.145, 11.847], [7.291, 8.768, 8.884], [8.755, 1.414, 7.87], [9.495, 7.148, 14.599], [8.65, 5.323, 16.742], [7.014, 3.97, 10.156], [9.369, 6.722, 17.302], [4.48, 4.496, 11.564], [2.096, 7.242, 5.473], [6.136, 8.044, 7.994], [7.091, 1.838, 5.74], [4.956, 3.509, 12.748], [9.135, 4.276, 7.089], [0.604, 6.722, 5.96], [6.324, 7.329, 6.531], [3.176, 3.6, 8.725], [3.472, 1.638, 12.854], [2.158, 10.047, 13.727], [7.139, 2.387, 9.802], [7.843, 4.937, 9.108], [9.776, 2.42, 5.595], [7.48, 8.006, 10.252], [1.845, 8.256, 9.565], [1.421, 3.504, 6.76], [3.222, 7.095, 7.796], [7.548, 4.208, 11.634], [3.409, 7.758, 6.318], [8.639, 8.682, 7.925], [9.742, 6.327, 13.233], [4.869, 7.239, 5.809], [4.224, 8.254, 10.881], [10.0, 7.893, 5.695], [8.78, 8.806, 6.277], [2.653, 10.27, 11.141], [7.026, 10.352, 9.132], [0.75, 5.886, 12.945], [2.303, 0.582, 12.482], [5.455, 4.466, 10.289], [3.974, 9.213, 18.886], [5.224, 0.85, 7.149], [3.758, 9.966, 8.834], [0.916, 1.335, 12.123], [2.962, 4.01, 11.262], [0.204, 5.249, 5.34], [0.657, 6.54, 7.578], [3.115, 9.167, 10.081], [5.748, 2.313, 6.628], [0.857, 3.037, 10.045], [3.282, 9.278, 16.083], [8.915, 2.331, 19.638], [7.992, 2.365, 23.54], [7.098, 9.279, 14.532], [0.311, 7.552, 15.97], [5.041, 4.298, 19.405], [5.371, 7.638, 19.261], [1.356, 7.558, 17.875], [0.491, 4.124, 17.944], [2.742, 5.87, 23.534], [10.087, 7.591, 19.409], [10.434, 2.368, 23.483], [3.94, 6.07, 18.774], [7.994, 5.864, 23.535], [2.735, 9.369, 23.538], [10.387, 7.621, 21.526], [9.138, 7.617, 23.113], [7.289, 5.488, 15.853], [6.552, 9.365, 22.013], [6.142, 2.464, 19.8], [9.139, 0.614, 23.115], [1.044, 5.833, 19.87], [7.665, 4.112, 21.724], [7.188, 2.535, 15.624], [0.937, 2.834, 15.908], [3.886, 0.616, 23.113], [5.138, 0.615, 21.528], [7.667, 0.613, 21.727], [10.513, 1.042, 16.096], [5.138, 7.614, 21.526], [3.886, 7.618, 23.11], [3.888, 4.117, 23.115], [10.157, 0.58, 19.346], [6.297, 9.346, 19.952], [1.276, 2.304, 19.861], [1.302, 5.87, 22.007], [5.735, 4.047, 15.648], [3.022, 3.695, 18.964], [6.552, 5.864, 22.012], [7.666, 7.616, 21.725], [5.138, 4.116, 21.53], [10.389, 0.616, 21.527], [1.182, 9.373, 19.819], [10.435, 5.869, 23.48], [2.105, 5.494, 18.249], [6.25, 0.773, 17.817], [4.648, 5.641, 15.135], [2.416, 7.621, 21.719], [2.417, 0.62, 21.722], [1.085, 0.597, 17.857], [6.551, 2.362, 22.013], [7.462, 2.286, 18.022], [1.299, 9.37, 22.008], [8.992, 6.026, 19.862], [5.151, 0.429, 19.366], [10.43, 9.37, 23.482], [1.302, 2.369, 22.01], [2.741, 2.369, 23.539], [9.135, 1.18, 17.488], [9.076, 1.318, 14.788], [6.217, 5.814, 19.892], [8.294, 4.281, 17.967], [5.177, 9.365, 23.481], [9.139, 4.114, 23.11], [5.183, 2.365, 23.487], [5.184, 5.869, 23.486], [7.987, 9.366, 23.546], [2.417, 4.118, 21.724], [3.351, 1.358, 19.033], [9.746, 4.24, 19.547], [10.388, 4.115, 21.525], [2.231, 9.462, 17.995], [8.707, 4.095, 12.331], [8.841, 4.975, 13.335], [9.201, 9.343, 19.235], [0.494, 4.067, 16.448], [2.512, 5.242, 14.193], [1.562, 5.289, 16.237], [5.668, 3.724, 17.557], [4.187, 2.87, 14.826], [9.785, 4.558, 15.879], [7.008, 1.021, 13.74], [6.18, 7.686, 17.563], [7.267, 10.157, 13.552], [7.762, 1.625, 14.731], [6.129, 7.525, 15.447], [0.397, 9.472, 16.019], [6.306, 7.446, 12.467], [1.972, 7.503, 14.725], [2.517, 2.403, 19.246], [4.207, 2.585, 13.514], [7.652, 9.714, 12.268]]}, "notes_on_the_results": {"known_limit": "Where our DFT code holds a lanthanide's 4f shell in the core, it uses pslibrary's PAW files with an added f projector. That projector was set by agreement with VASP, so a repeat in VASP isn't wholly independent. "}, "run_times": ["melt and quench of 2 cells with the learned potential PET-MAD, 64 runs (164 atoms): 3,337 to 7,454 s each on 4 vCPUs (AMD EPYC).", "r²SCAN relaxation in our DFT code, 128 runs (164 atoms): 127 to 736 s each on 16 vCPUs (AMD EPYC, Intel Xeon).", "HSE06 single point in our DFT code, 4 runs (164 atoms): 388 to 731 s each on 16 vCPUs (AMD EPYC, Intel Xeon)."]}